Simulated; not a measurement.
{"formula": "LaY3Te4", "space_group": "Cmmm", "property": "band gap", "method": {"name": "HSE06, without phonons or spin–orbit coupling", "program": "dft", "known_error": "In our tests HSE06 closed several narrow gaps, of up to 0.3 eV, and an optical one of 0.75 eV. A zero can also be false where the real crystal has a lower symmetry."}, "notes": ["The calculation keeps the crystal's symmetry, so it could miss a gap that needs orbitals or charges to order, or atoms to pair."], "values": {"band_gap_eV": 0.0, "band_gap_with_spin_orbit_eV": null}, "structure": {"cell": {"a": 8.824, "b": 12.443, "c": 4.387}, "sites": [["La", "2a", 0, 0, 0], ["Y", "2b", 0.5, 0, 0], ["Y", "4f", 0.25, 0.25, 0.5], ["Te", "4h", 0.2613, 0, 0.5], ["Te", "4i", 0, 0.2556, 0]], "relaxed_in": "r²SCAN+rVV10", "starting_structure": "a calculated one from the Alexandria database"}, "ground_state": {"method": "r²SCAN+rVV10", "program": "dft", "energy_above_hull_meV_per_atom": 33, "band_gap_eV": 0.0, "band_gap_with_spin_orbit_eV": 0.0, "magnetic_order": "none"}, "notes_on_the_results": {"notes": ["HSE06 with spin–orbit coupling wasn't run, since so plain a metal would have no gap with it either."]}, "run_times": {"this_property": ["HSE06 single point with band energies (8 atoms, 54 k-points, bands at 10 k-points): 24 s on 16 vCPUs (AMD EPYC)."]}}